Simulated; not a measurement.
{"formula": "MnCo4", "space_group": "I4/m", "property": "Bader charges", "method": {"name": "r²SCAN, with Bader's analysis of the density", "program": "our DFT code", "known_error": "In our tests on over 100 crystals, our DFT code's and VASP's mean charges of an element differed by 0.01 e in the median, and by about 0.3 e at most, in perchlorates, where our DFT code's match a calculation with all the electrons."}, "notes": ["A Bader charge is not an oxidation state: in a salt it's usually smaller, and in an alloy it also counts how the atoms share the space.", "Our own script averages the atoms' charges, and gives any maximum of the density on a bond between two like atoms of a non-metal or metalloid to those atoms.", "Electrons between the atoms, as in an electride, count as an atom's unless the density has a maximum there.", "The remaining notes are on the crystal's structure and ground state.", "r²SCAN puts the magnetic metals Cr, Fe and Co too low in energy beside many of their compounds, so one that has been made can seem unstable, most of all where that element is among its competing phases.", "r²SCAN can give a metal moments that are too large, or that the real one lacks, and can choose the wrong order."], "structure": {"cell": {"a": 5.549, "c": 3.718}, "sites": [["Mn", "2a", 0, 0, 0], ["Co", "8h", 0.1966, 0.4078, 0]], "relaxed_in": "r²SCAN", "starting_structure": "a calculated one from the Alexandria database"}, "values": {"mean_charges_e": {"Mn": 0.49, "Co": -0.12}, "mean_basin_volumes_Å3": {"Mn": 10.7, "Co": 11.6}}, "ground_state": {"method": "r²SCAN", "program": "our DFT code", "energy_above_hull_meV_per_atom": 106, "magnetic_order": "ferromagnetic"}, "run_times": {"this_property": ["Our DFT code, r²SCAN single point with Bader charges (5 atoms, 2,048 k-points, spin-polarised): 97 s on 4 vCPUs (AMD EPYC)."]}}